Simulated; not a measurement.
{"subject": "A step of wet etching: the Si–O bond of Si(C₃H₇)(OH)₂–OSiH₃, attacked in water by HF with H₃O⁺, with 3 further water molecules", "context": "The cluster is a free molecule that stands for one site of a low-k film or a silane's monolayer, with no lattice to hold it. The etchant is met in acidified HF. Clusters and etchants are crossed systematically, so this needn't be a workable etch, and one step's rate isn't a film's etch rate.", "cluster_smiles": "CCC[Si:1](O)(O)[O:2][SiH3]", "etchant_smiles": "[FH:3].[OH3+]", "numbered_atoms": "1 is the centre, 2 leaves it, and 3 or an atom like it attacks. Protons on N, O, S and halogens are free to move, so the names are of the starting forms.", "total_charge": 1, "method": {"search": "A learned potential (OrbMol-v2), with a correction for the solvent that we fitted to DFT, searched at random for the complexes, intermediates and saddles, with protons passing directly or by way of the other molecules. It kept only paths on which the named etchant breaks the named bond, though a water may bind the centre too, and which leave the cluster's other bonds whole. So an attack by another of the molecules, on another bond or on a capping group may be faster. Most of that search ran on a quicker network that we taught to copy the potential, which then refined the lowest. All structures are closed shells, so no path by way of radicals, or of the solid's own electrons and holes, was searched.", "structures_and_vibrations": "B3LYP-D4 in PySCF, in a C-PCM continuum of water with SMD's radii (but at least 2 Å for metals), then converged the lowest candidates, followed each saddle downhill to both its ends by relaxations in short steps, and gave the vibrations, by differences of its forces. Its basis is def2-SVP on H to F, and def2-TZVP on heavier atoms without the main groups' f functions, with diffuse functions on N, chalcogens and halogens. Every structure, vibration and energy here is from DFT or beyond. ", "energies": "Final energies are single points by PySCF, in the def2-TZVPD basis with density fitting, in SMD's continuum of water at 25 °C, with SMD18's radii for Br and I and at least 2 Å for each metal. Elements past Kr have def2's scalar-relativistic core potentials, and there is no other relativity, no spin–orbit coupling and no counterpoise correction. The second continuum is C-PCM, with 1.2 times the van der Waals radii (1.32 Å for H, and at least 2.4 Å for metals) and no surface tensions. The values in a vacuum are on the same structures. There most ions with two or more negative charges don't bind their last electrons, which only the basis holds in. CCSD(T) is a composite estimate of its basis limit in a vacuum, with ωB97M-V's solvation energy added: Hartree–Fock in quadruple zeta, MP2's correlation extrapolated from triple and quadruple zeta (both by PySCF), and Psi4's DLPNO-CCSD(T) less its local MP2 in triple zeta, with its normal cut-offs, but for a tight one on pairs and looser ones on triples. The bases are jun-cc-pV(n+d)Z for H, B to F and Al to Cl, cc-pwCVnZ for the d block, and aug-cc-pwCVnZ less its highest diffuse shell for the heavier p block, with core potentials from Cu on. The d block's outer cores and the heavier p block's d shells are correlated, and other cores are frozen. On 14 small reactions of ours, the local approximation was 0.014 eV (0.6% of their mean size) from canonical CCSD(T) on average, and at most 0.04 eV (3%), and bound every complex a little too weakly.", "charges_and_bond_orders": "Charges, Wiberg's bond orders (both in intrinsic atomic orbitals) and frontier levels are ωB97M-V's in SMD. Atoms are numbered by their lines in that point's own structure, and angles are in degrees.", "free_energies": "A free energy adds to each method's energy the zero-point and thermal terms of a rigid rotor and harmonic oscillator, with Grimme's free-rotor entropy for soft modes, at 1 mol/L. Each state is the lowest arrangement that was found for it, with no symmetry number or entropy of conformers, so values are for one bond. Changes of conformer and of hydrogen bonds, the moves of protons away from an intermediate's centre or within the reactants' and products' complexes, and a metal's uptake of water are all taken to be fast.", "barriers_and_rates": "The barrier is the largest rise in free energy along the path, from the separate reactants, their complex, or any intermediate that is reached before that rise's top. B3LYP-D4, with estimated thermal terms, judges which minima off the path are so reached. But where such a minimum seemed deep enough to raise the barrier, and its way in lay within about 30 kJ/mol of that top, ωB97M-V at 25 °C settles it for all methods. Every method's barrier is along the path that is lowest by ωB97M-V, which needn't be its own lowest. Rates are Eyring's, with no tunnelling or recrossing. The continuum is that of pure water at 25 °C at every temperature, which is a rough stand-in for a hot or concentrated bath, and its own entropy is counted in the energy. Bringing molecules together costs a gas's entropy here, so a barrier from the separate reactants probably grows too fast with temperature, by roughly 15 kJ/mol in 100 K, and these rates give no reliable activation energy."}, "known_errors": "These calculations missed their check against measurements, in every method. On 31 measured rates of molecules in water, ωB97M-V's barriers are 13 kJ/mol (17%) off on average, which is over a hundredfold in rate. It orders 49 of 53 clearly different pairs of molecules' rates rightly, but its differences are about as far off as the measured ones are large. Against 19 etch rates of Si, Ge and their compounds, each taken as one site's barrier, it's 27 kJ/mol (30%) off, and orders only 16 of 21 clear pairs rightly, so it doesn't predict selectivities. Its 22 activation energies are 30 kJ/mol (51%) too low on average. No molecule tested an oxidation, fluoride's attack on Si, or any bond of Si or Ge but Si–O, and nothing tested HfO₂, ZrO₂, a low-k film or any III–V compound but AlN. For Si–O bonds, ωB97M-V's barriers are 13 kJ/mol (19%) too high on average for four methylsiloxanes with H₃O⁺ and OH⁻, but 30 (30%) too low against six etch rates of silica. In our own tests, three new searches in place of the one, with an earlier and less thorough way of following them up, moved 102 barriers by 4 kJ/mol (6%) on average, 13 of them by over 10, and by at most 26. Converging and vibrating the structures again in a triple-zeta basis on every atom moved 21 smaller cases' barriers by 1.2 kJ/mol (1.4%) on average, and by at most 4. The forces leave out the grid's response. Adding it, on a finer grid, moved 34 structures' free energies by 0.3 kJ/mol on average (0.4% of a typical barrier), and by at most 3.", "separate_reactants": {"about": "The zero of every level is the cluster alone at 1 mol/L, and the etchant together with its waters at 1 mol/L, each in the continuum. That leaves out the coming together of HF and H₃O⁺ from a dilute bath, whose free energy is +21 kJ/mol by ωB97M-V at 1 mol/L, from three waters round each.", "cluster": {"centre": "Si4", "centre's_charge": 1.85, "centre's_neighbours": [{"atoms": "Si4–O7", "group": "O(Si), which leaves", "length_ang": 1.634, "bond_order": 0.72, "charge": -1.02, "hydrogen_bonds_accepted": 0}, {"atoms": "Si4–C3", "group": "CH₂(C)", "length_ang": 1.847, "bond_order": 0.78, "charge": -0.75, "angle_from_the_leaving_atom": 112}, {"atoms": "Si4–O5", "group": "OH", "length_ang": 1.654, "bond_order": 0.74, "charge": -0.92, "hydrogen_bonds_accepted": 0, "angle_from_the_leaving_atom": 104}, {"atoms": "Si4–O6", "group": "OH", "length_ang": 1.647, "bond_order": 0.76, "charge": -0.91, "hydrogen_bonds_accepted": 0, "angle_from_the_leaving_atom": 109}], "highest_filled_eV": -10.518, "lowest_empty_eV": 0.774}, "etchant_with_its_waters": {"molecules": "HF + H₃O⁺ + 3 H₂O", "highest_filled_eV": -12.274, "imaginary_modes_counted_as_real_per_cm": ["30i"]}}, "mechanism": "associative: the centre takes a new group, and the bond breaks afterwards", "lowest_path_found": [{"point": "the reactants' complex", "molecules": "Si₂C₃H₁₂O₃ + HF + H₃O⁺ + 3 H₂O", "free_energy_at_25_C_kJ_per_mol": {"ωB97M-V": 20.3, "PBE0-D3(BJ)": 15.9, "r²SCAN-D4": 20.6, "LC-ωPBE-D3(BJ)": 20.4, "ωB97M-V in C-PCM": 15.8}, "energy_without_thermal_terms_by_ωB97M-V_kJ_per_mol": -45.3, "centre": "Si4", "centre's_charge": 1.84, "centre's_neighbours": [{"atoms": "Si4–O7", "group": "O(Si), which leaves", "length_ang": 1.625, "bond_order": 0.75, "charge": -1.01, "hydrogen_bonds_accepted": 0}, {"atoms": "Si4–C3", "group": "CH₂(C)", "length_ang": 1.843, "bond_order": 0.81, "charge": -0.74, "angle_from_the_leaving_atom": 113}, {"atoms": "Si4–O5", "group": "OH", "length_ang": 1.664, "bond_order": 0.7, "charge": -0.86, "hydrogen_bonds_accepted": 1, "angle_from_the_leaving_atom": 110}, {"atoms": "Si4–O6", "group": "OH", "length_ang": 1.655, "bond_order": 0.72, "charge": -0.84, "hydrogen_bonds_accepted": 1, "angle_from_the_leaving_atom": 107}]}, {"point": "saddle 1", "what": "Between the two ends of its descents, Si4–F9 forms, H28 moves from F9 to O10, H29 moves from O10 to O12 and H35 moves from O13 to O6.", "unstable_mode_per_cm": "250i", "that_mode_mostly_changes": ["F9–H28", "O10–H28", "Si4–F9"], "free_energy_at_25_C_kJ_per_mol": {"ωB97M-V": 67.7, "PBE0-D3(BJ)": 71.5, "r²SCAN-D4": 66.6, "LC-ωPBE-D3(BJ)": 72.3, "ωB97M-V in C-PCM": 65.2}, "energy_without_thermal_terms_by_ωB97M-V_kJ_per_mol": 1.4, "centre": "Si4", "centre's_charge": 1.81, "centre's_neighbours": [{"atoms": "Si4–O7", "group": "O(Si), which leaves", "length_ang": 1.62, "bond_order": 0.76, "charge": -1.0, "hydrogen_bonds_accepted": 0}, {"atoms": "Si4–C3", "group": "CH₂(C)", "length_ang": 1.848, "bond_order": 0.82, "charge": -0.72, "angle_from_the_leaving_atom": 119}, {"atoms": "Si4–O5", "group": "OH", "length_ang": 1.651, "bond_order": 0.75, "charge": -0.86, "hydrogen_bonds_accepted": 1, "angle_from_the_leaving_atom": 115}, {"atoms": "Si4–O6", "group": "OH₂", "length_ang": 1.791, "bond_order": 0.5, "charge": -0.71, "hydrogen_bonds_accepted": 0, "angle_from_the_leaving_atom": 98}, {"atoms": "Si4–F9", "group": "F", "length_ang": 2.287, "bond_order": 0.17, "charge": -0.58, "hydrogen_bonds_accepted": 1, "angle_from_the_leaving_atom": 84}], "other_changing_bonds": [{"atoms": "O6–H35", "length_ang": 1.086, "bond_order": 0.55}, {"atoms": "F9–H28", "length_ang": 1.151, "bond_order": 0.4}, {"atoms": "O10–H28", "length_ang": 1.197, "bond_order": 0.43}, {"atoms": "O13–H35", "length_ang": 1.387, "bond_order": 0.28}]}, {"point": "intermediate 1", "what": "an adduct", "molecules": "Si₂C₃H₁₃O₃F + H₃O⁺ + 3 H₂O", "free_energy_at_25_C_kJ_per_mol": {"ωB97M-V": 26.1, "PBE0-D3(BJ)": 34.3, "r²SCAN-D4": 31.3, "LC-ωPBE-D3(BJ)": 34.4, "ωB97M-V in C-PCM": 26.8}, "energy_without_thermal_terms_by_ωB97M-V_kJ_per_mol": -53.0, "centre": "Si4", "centre's_charge": 1.83, "centre's_neighbours": [{"atoms": "Si4–O7", "group": "O(Si), which leaves", "length_ang": 1.653, "bond_order": 0.71, "charge": -1.01, "hydrogen_bonds_accepted": 0}, {"atoms": "Si4–C3", "group": "CH₂(C)", "length_ang": 1.864, "bond_order": 0.78, "charge": -0.73, "angle_from_the_leaving_atom": 122}, {"atoms": "Si4–O5", "group": "OH", "length_ang": 1.693, "bond_order": 0.67, "charge": -0.84, "hydrogen_bonds_accepted": 1, "angle_from_the_leaving_atom": 117}, {"atoms": "Si4–O6", "group": "OH₂", "length_ang": 2.001, "bond_order": 0.34, "charge": -0.71, "hydrogen_bonds_accepted": 0, "angle_from_the_leaving_atom": 84}, {"atoms": "Si4–F9", "group": "F", "length_ang": 1.709, "bond_order": 0.51, "charge": -0.64, "hydrogen_bonds_accepted": 0, "angle_from_the_leaving_atom": 94}]}, {"point": "saddle 2", "what": "Between the two ends of its descents, H21 moves from O5 to O10 and H31 moves from O11 to O7.", "unstable_mode_per_cm": "554i", "that_mode_mostly_changes": ["O7–H31", "O11–H31"], "free_energy_at_25_C_kJ_per_mol": {"ωB97M-V": 52.5, "PBE0-D3(BJ)": 56.8, "r²SCAN-D4": 51.5, "LC-ωPBE-D3(BJ)": 55.1, "ωB97M-V in C-PCM": 58.2}, "energy_without_thermal_terms_by_ωB97M-V_kJ_per_mol": -14.0, "centre": "Si4", "centre's_charge": 1.83, "centre's_neighbours": [{"atoms": "Si4–O7", "group": "O(Si), which leaves", "length_ang": 1.871, "bond_order": 0.42, "charge": -0.92, "hydrogen_bonds_accepted": 1}, {"atoms": "Si4–C3", "group": "CH₂(C)", "length_ang": 1.869, "bond_order": 0.76, "charge": -0.73, "angle_from_the_leaving_atom": 94}, {"atoms": "Si4–O5", "group": "OH", "length_ang": 1.718, "bond_order": 0.61, "charge": -0.8, "hydrogen_bonds_accepted": 1, "angle_from_the_leaving_atom": 86}, {"atoms": "Si4–O6", "group": "OH", "length_ang": 1.673, "bond_order": 0.73, "charge": -0.89, "hydrogen_bonds_accepted": 0, "angle_from_the_leaving_atom": 86}, {"atoms": "Si4–F9", "group": "F", "length_ang": 1.731, "bond_order": 0.49, "charge": -0.66, "hydrogen_bonds_accepted": 0, "angle_from_the_leaving_atom": 171}], "other_changing_bonds": [{"atoms": "O5–H21", "length_ang": 1.35, "bond_order": 0.29}, {"atoms": "O7–H31", "length_ang": 1.207, "bond_order": 0.41}, {"atoms": "O10–H21", "length_ang": 1.094, "bond_order": 0.54}, {"atoms": "O11–H31", "length_ang": 1.206, "bond_order": 0.42}]}, {"point": "intermediate 2", "what": "an adduct", "molecules": "Si₂C₃H₁₃O₃F + H₃O⁺ + 3 H₂O", "free_energy_at_25_C_kJ_per_mol": {"ωB97M-V": 49.0, "PBE0-D3(BJ)": 56.9, "r²SCAN-D4": 55.3, "LC-ωPBE-D3(BJ)": 55.3, "ωB97M-V in C-PCM": 51.2}, "energy_without_thermal_terms_by_ωB97M-V_kJ_per_mol": -33.7, "centre": "Si4", "centre's_charge": 1.82, "centre's_neighbours": [{"atoms": "Si4–O7", "group": "OH(Si), which leaves", "length_ang": 2.064, "bond_order": 0.28, "charge": -0.83, "hydrogen_bonds_accepted": 0}, {"atoms": "Si4–C3", "group": "CH₂(C)", "length_ang": 1.869, "bond_order": 0.8, "charge": -0.73, "angle_from_the_leaving_atom": 90}, {"atoms": "Si4–O5", "group": "OH", "length_ang": 1.679, "bond_order": 0.68, "charge": -0.84, "hydrogen_bonds_accepted": 1, "angle_from_the_leaving_atom": 83}, {"atoms": "Si4–O6", "group": "OH", "length_ang": 1.676, "bond_order": 0.69, "charge": -0.86, "hydrogen_bonds_accepted": 1, "angle_from_the_leaving_atom": 80}, {"atoms": "Si4–F9", "group": "F", "length_ang": 1.687, "bond_order": 0.54, "charge": -0.63, "hydrogen_bonds_accepted": 0, "angle_from_the_leaving_atom": 172}]}, {"point": "saddle 3", "what": "Between the two ends of its descents, Si4–O7 breaks.", "unstable_mode_per_cm": "117i", "that_mode_mostly_changes": ["Si4–O7"], "free_energy_at_25_C_kJ_per_mol": {"ωB97M-V": 46.1, "PBE0-D3(BJ)": 55.4, "r²SCAN-D4": 53.0, "LC-ωPBE-D3(BJ)": 55.0, "ωB97M-V in C-PCM": 46.9}, "energy_without_thermal_terms_by_ωB97M-V_kJ_per_mol": -32.2, "note": "By ωB97M-V, with the thermal terms, it lies under a neighbouring minimum, and so is no barrier from that side.", "centre": "Si4", "centre's_charge": 1.84, "centre's_neighbours": [{"atoms": "Si4–O7", "group": "OH(Si), which leaves", "length_ang": 2.276, "bond_order": 0.2, "charge": -0.85, "hydrogen_bonds_accepted": 0}, {"atoms": "Si4–C3", "group": "CH₂(C)", "length_ang": 1.863, "bond_order": 0.81, "charge": -0.73, "angle_from_the_leaving_atom": 87}, {"atoms": "Si4–O5", "group": "OH", "length_ang": 1.67, "bond_order": 0.69, "charge": -0.84, "hydrogen_bonds_accepted": 1, "angle_from_the_leaving_atom": 81}, {"atoms": "Si4–O6", "group": "OH", "length_ang": 1.666, "bond_order": 0.71, "charge": -0.86, "hydrogen_bonds_accepted": 1, "angle_from_the_leaving_atom": 77}, {"atoms": "Si4–F9", "group": "F", "length_ang": 1.665, "bond_order": 0.57, "charge": -0.62, "hydrogen_bonds_accepted": 0, "angle_from_the_leaving_atom": 173}]}, {"point": "the products' complex", "molecules": "SiC₃H₉O₂F + SiH₄O + H₃O⁺ + 3 H₂O", "free_energy_at_25_C_kJ_per_mol": {"ωB97M-V": 4.3, "PBE0-D3(BJ)": 3.7, "r²SCAN-D4": 5.4, "LC-ωPBE-D3(BJ)": 9.1, "ωB97M-V in C-PCM": 1.0}, "energy_without_thermal_terms_by_ωB97M-V_kJ_per_mol": -62.4, "centre": "Si4", "centre's_charge": 1.9, "centre's_neighbours": [{"atoms": "Si4–O7", "group": "OH(Si), which leaves", "length_ang": 4.241, "bond_order": 0, "charge": -0.88, "hydrogen_bonds_accepted": 1}, {"atoms": "Si4–C3", "group": "CH₂(C)", "length_ang": 1.836, "bond_order": 0.8, "charge": -0.75}, {"atoms": "Si4–O5", "group": "OH", "length_ang": 1.644, "bond_order": 0.75, "charge": -0.88, "hydrogen_bonds_accepted": 1}, {"atoms": "Si4–O6", "group": "OH", "length_ang": 1.635, "bond_order": 0.77, "charge": -0.9, "hydrogen_bonds_accepted": 1}, {"atoms": "Si4–F9", "group": "F", "length_ang": 1.622, "bond_order": 0.62, "charge": -0.59, "hydrogen_bonds_accepted": 0}]}], "barrier": {"at_25_C_kJ_per_mol": {"ωB97M-V": 67.7, "PBE0-D3(BJ)": 71.5, "r²SCAN-D4": 66.6, "LC-ωPBE-D3(BJ)": 72.3, "ωB97M-V in C-PCM": 65.2}, "range_over_the_methods_kJ_per_mol": 7.1, "that_range_as_percent_of_ωB97M-V's_barrier": 10, "by_ωB97M-V_it_runs": "from the separate reactants to saddle 1", "its_parts_by_ωB97M-V_kJ_per_mol": {"energy_in_a_vacuum": -64.4, "the_continuum": 65.8, "zero_point_energy": 8.7, "thermal_enthalpy": -1.0, "minus_T_times_entropy": 58.7}, "the_same_rise_by_the_structures'_B3LYP-D4_kJ_per_mol": 70.9}, "rates": [{"celsius": 25, "barrier_by_ωB97M-V_kJ_per_mol": 67.7, "log10_of_the_rate_per_second_with_1_mol_per_L_of_etchant_with_its_parts_together": {"ωB97M-V": 0.9, "PBE0-D3(BJ)": 0.3, "r²SCAN-D4": 1.1, "LC-ωPBE-D3(BJ)": 0.1, "ωB97M-V in C-PCM": 1.4}}, {"celsius": 80, "barrier_by_ωB97M-V_kJ_per_mol": 78.8, "log10_of_the_rate_per_second_with_1_mol_per_L_of_etchant_with_its_parts_together": {"ωB97M-V": 1.2, "PBE0-D3(BJ)": 0.7, "r²SCAN-D4": 1.4, "LC-ωPBE-D3(BJ)": 0.5, "ωB97M-V in C-PCM": 1.6}}], "net_reaction": {"about": "That bond's reaction with the neutral reagent, between separate molecules in the continuum with no explicit water, each at 1 mol/L but for water, which is pure. Against eight measured equilibria, ωB97M-V's net reactions are 28 kJ/mol (109%) too favourable for the four in which HF replaces a borate's OH, and 6 (47%) off on average for the rest. Against the NBS tables (Wagman et al., J. Phys. Chem. Ref. Data 11, Suppl. 2, 1982), ωB97M-V in SMD hydrates a lone HF 14 kJ/mol (43%) too weakly, and a water 4 kJ/mol (16%) too strongly, which by itself makes the side with HF too high.", "smiles": "CCC[Si](O)(O)O[SiH3] + F >> CCC[Si](O)(O)F + O[SiH3]", "free_energy_at_25_C_kJ_per_mol": {"ωB97M-V": -32.7, "PBE0-D3(BJ)": -30.7, "r²SCAN-D4": -35.3, "LC-ωPBE-D3(BJ)": -29.3, "CCSD(T)": -30.7, "ωB97M-V in C-PCM": -29.7}, "energy_without_thermal_terms_by_ωB97M-V_kJ_per_mol": -26.5}, "other_saddles_or_held_points": {"about": "These are the structures' own B3LYP-D4 energies, with no thermal terms, above the reactants' complex. None is on the paths above.", "list": [{"between": ["intermediate 2", "an adduct"], "is_a_saddle": true, "energy_kJ_per_mol": 55.8, "changing_bonds_ang": ["O–H 1.24", "O–H 1.18"]}, {"between": ["intermediate 1", "an adduct"], "is_a_saddle": true, "energy_kJ_per_mol": 56.1, "changing_bonds_ang": ["O–H 1.24", "O–H 1.17"]}, {"between": ["the reactants' complex", "intermediate 2"], "is_a_saddle": true, "energy_kJ_per_mol": 63.8, "changing_bonds_ang": ["Si–F 2.12", "O–H 1.53", "F–H 1.31", "O–H 1.04", "O–H 1.51", "O–H 1.08", "O–H 1.04"]}, {"between": ["the reactants' complex", "an adduct"], "is_a_saddle": true, "energy_kJ_per_mol": 64.6, "changing_bonds_ang": ["Si–F 2.10", "F–H 1.25", "O–H 1.38", "O–H 1.12", "O–H 1.09"]}]}, "starts_in_the_search": 9136, "series": ["Si(OH)₂R–OSiH₃, in which what changes is the group R on the centre", "Si(C₃H₇)(OH)₂–OSiH₃ with each etchant"], "structures_ang": {"the separate cluster": ["C 0.090 0.060 -2.946", "C -0.041 0.331 -1.447", "C -0.519 -0.899 -0.654", "Si -0.682 -0.626 1.166", "O -1.780 0.548 1.556", "O -1.095 -2.072 1.836", "O 0.709 -0.097 1.840", "Si 1.762 1.129 2.139", "H 0.811 -0.753 -3.139", "H -0.878 -0.246 -3.378", "H 0.435 0.954 -3.489", "H 0.933 0.670 -1.053", "H -0.740 1.170 -1.286", "H 0.175 -1.744 -0.810", "H -1.499 -1.239 -1.038", "H -2.683 0.461 1.216", "H -1.249 -2.122 2.792", "H 2.982 0.935 1.318", "H 1.143 2.434 1.801", "H 2.125 1.107 3.575"], "the reactants' complex": ["C -1.165 -3.786 -0.342", "C -2.198 -2.849 0.288", "C -2.242 -1.441 -0.341", "Si -0.676 -0.471 -0.271", "O 0.035 -0.548 1.231", "O -0.975 1.143 -0.480", "O 0.398 -0.911 -1.410", "Si 1.933 -1.240 -1.905", "F -2.132 2.653 1.057", "O 1.562 1.398 2.086", "O 0.822 2.509 -1.877", "O 2.798 2.202 0.020", "O -0.046 3.276 2.742", "H -1.310 -3.863 -1.432", "H -0.133 -3.438 -0.169", "H -1.242 -4.800 0.082", "H -2.000 -2.759 1.370", "H -3.199 -3.302 0.200", "H -3.018 -0.831 0.157", "H -2.540 -1.505 -1.403", "H 0.156 -1.406 1.670", "H -0.333 1.676 -1.034", "H 2.372 -0.180 -2.843", "H 1.935 -2.551 -2.594", "H 2.844 -1.282 -0.736", "H 0.988 0.621 1.800", "H 0.924 2.154 2.375", "H 2.079 1.717 1.245", "H -1.680 2.026 0.423", "H 0.597 3.439 -2.041", "H 1.006 2.131 -2.754", "H 2.154 2.297 -0.723", "H 3.466 1.568 -0.286", "H -0.865 3.122 2.222", "H -0.317 3.234 3.673"], "saddle 1": ["C 2.235 3.405 -2.004", "C 1.695 2.313 -1.080", "C 0.258 1.891 -1.438", "Si -0.436 0.568 -0.351", "O -1.650 -0.427 -0.864", "O -1.567 1.527 0.655", "O 0.470 -0.031 0.851", "Si 1.870 -0.460 1.594", "F 0.797 -0.828 -1.678", "O 0.854 -3.102 -1.096", "O -2.593 -1.985 1.242", "O -0.232 -3.414 1.235", "O -2.682 0.383 2.541", "H 3.263 3.691 -1.728", "H 1.606 4.309 -1.957", "H 2.248 3.063 -3.053", "H 2.360 1.434 -1.125", "H 1.727 2.667 -0.036", "H 0.215 1.539 -2.482", "H -0.412 2.766 -1.380", "H -1.396 -1.060 -1.553", "H -1.279 2.414 0.932", "H 2.696 0.747 1.828", "H 2.629 -1.422 0.763", "H 1.525 -1.081 2.893", "H -2.425 -1.512 0.396", "H 0.349 -3.614 -1.748", "H 0.825 -1.944 -1.394", "H 0.402 -3.245 -0.193", "H -2.774 -0.550 2.210", "H -3.405 -2.499 1.105", "H -1.111 -2.965 1.287", "H -0.402 -4.343 1.452", "H -3.585 0.710 2.683", "H -2.074 1.058 1.492"], "intermediate 1": ["C -2.667 -1.635 2.682", "C -1.438 -0.888 2.163", "C -0.602 -1.721 1.173", "Si 0.910 -0.821 0.556", "O 1.044 0.852 0.774", "O -0.098 -0.339 -1.104", "O 1.971 -1.521 -0.500", "Si 3.457 -2.226 -0.414", "F 1.877 -1.122 1.932", "O 1.372 1.060 -2.900", "O 0.568 3.554 -2.078", "O -0.553 2.700 0.031", "O -2.451 1.070 -0.781", "H -3.336 -1.918 1.851", "H -2.376 -2.563 3.203", "H -3.248 -1.019 3.388", "H -0.807 -0.582 3.016", "H -1.760 0.050 1.680", "H -0.258 -2.643 1.674", "H -1.236 -2.040 0.330", "H 1.552 1.101 1.562", "H -0.973 0.108 -1.005", "H 4.467 -1.276 0.114", "H 3.833 -2.620 -1.792", "H 3.425 -3.434 0.446", "H -2.970 1.299 -1.570", "H 2.321 0.907 -2.758", "H 0.421 0.174 -1.778", "H 1.212 0.810 -3.825", "H -0.040 3.956 -2.719", "H 0.879 2.712 -2.491", "H -0.135 3.099 -0.833", "H -1.373 2.193 -0.253", "H -3.091 0.745 -0.127", "H 0.102 1.977 0.355"], "saddle 2": ["C 0.390 -3.224 0.518", "C 0.890 -1.806 0.239", "C 0.487 -1.280 -1.152", "Si 1.188 0.411 -1.531", "O 1.917 1.293 -0.250", "O 1.019 1.148 -3.023", "O -0.385 1.307 -1.058", "Si -0.899 2.770 -1.683", "F 2.759 -0.189 -1.942", "O 0.877 2.405 1.662", "O -1.866 0.465 0.648", "O -3.084 -1.816 0.037", "O -0.415 0.554 2.951", "H 0.790 -3.937 -0.222", "H -0.710 -3.274 0.464", "H 0.694 -3.571 1.519", "H 0.506 -1.124 1.016", "H 1.989 -1.782 0.339", "H -0.610 -1.277 -1.245", "H 0.865 -1.975 -1.923", "H 1.348 1.910 0.807", "H 1.778 1.032 -3.613", "H -1.532 2.607 -3.010", "H 0.225 3.728 -1.761", "H -1.914 3.280 -0.730", "H -1.390 0.384 1.511", "H -2.930 -2.497 0.712", "H 1.567 2.821 2.208", "H 0.413 1.702 2.230", "H -2.277 -0.422 0.428", "H -1.100 0.840 -0.205", "H 2.862 1.113 -0.120", "H -2.700 -2.191 -0.772", "H 0.115 -0.228 3.181", "H -0.863 0.823 3.771"], "intermediate 2": ["C -3.280 0.138 0.246", "C -2.545 -1.040 0.889", "C -1.742 -1.897 -0.103", "Si -0.345 -1.158 -1.101", "O -0.392 0.421 -1.668", "O 1.175 -1.862 -1.032", "O 0.393 -0.270 0.610", "Si 1.500 -0.992 1.663", "F -0.745 -1.839 -2.592", "O 3.011 2.144 -0.476", "O -0.618 2.032 1.562", "O 0.560 2.613 -0.734", "O 3.290 -0.181 -1.781", "H -2.577 0.860 -0.198", "H -3.890 0.679 0.987", "H -3.952 -0.205 -0.558", "H -1.889 -0.672 1.693", "H -3.284 -1.693 1.386", "H -2.436 -2.351 -0.830", "H -1.285 -2.747 0.438", "H -0.730 0.513 -2.573", "H 4.121 -0.643 -1.590", "H 2.873 -0.878 1.138", "H 1.377 -0.227 2.926", "H 1.118 -2.401 1.878", "H -0.061 0.543 0.964", "H 3.159 1.262 -0.922", "H 1.303 -2.608 -1.639", "H 3.249 2.010 0.455", "H -0.283 2.307 2.430", "H -1.584 2.118 1.608", "H 1.592 2.447 -0.596", "H 0.196 1.756 -1.157", "H 2.581 -0.800 -1.494", "H 0.137 2.619 0.172"], "saddle 3": ["C -3.236 0.151 0.275", "C -2.493 -0.970 1.004", "C -1.722 -1.929 0.081", "Si -0.396 -1.323 -1.079", "O -0.422 0.225 -1.705", "O 1.135 -1.964 -0.945", "O 0.474 -0.205 0.702", "Si 1.520 -0.923 1.795", "F -0.843 -2.111 -2.476", "O 2.911 2.113 -0.585", "O -0.622 2.169 1.472", "O 0.458 2.513 -0.906", "O 3.281 -0.315 -1.669", "H -2.540 0.830 -0.241", "H -3.831 0.754 0.979", "H -3.925 -0.257 -0.484", "H -1.813 -0.537 1.754", "H -3.223 -1.568 1.576", "H -2.445 -2.462 -0.562", "H -1.238 -2.712 0.690", "H -0.785 0.293 -2.603", "H 4.087 -0.743 -1.341", "H 2.899 -0.926 1.268", "H 1.461 -0.111 3.034", "H 1.074 -2.304 2.078", "H 0.012 0.612 1.013", "H 3.472 2.740 -1.067", "H 1.298 -2.758 -1.478", "H 3.095 1.216 -0.986", "H -1.589 2.234 1.542", "H -0.266 2.581 2.276", "H 1.498 2.392 -0.777", "H 0.119 1.621 -1.258", "H 2.547 -0.906 -1.386", "H 0.051 2.582 0.007"], "the products' complex": ["C -0.529 -1.484 -3.221", "C -0.780 -2.028 -1.814", "C -0.877 -0.910 -0.762", "Si -1.114 -1.450 0.977", "O 0.182 -2.346 1.449", "O -1.334 -0.229 2.042", "O 0.448 2.308 -0.213", "Si 0.566 2.689 -1.830", "F -2.411 -2.416 1.111", "O 2.542 -1.312 0.399", "O 0.822 0.714 3.459", "O 2.138 1.055 1.296", "O -1.949 2.179 1.027", "H 0.411 -0.909 -3.259", "H -0.460 -2.297 -3.962", "H -1.343 -0.808 -3.533", "H -1.708 -2.625 -1.809", "H 0.032 -2.724 -1.540", "H 0.043 -0.301 -0.772", "H -1.697 -0.214 -1.014", "H 0.245 -2.704 2.348", "H -1.648 0.652 1.704", "H 1.886 2.188 -2.269", "H 0.490 4.158 -2.024", "H -0.524 2.038 -2.594", "H 1.799 -1.824 0.790", "H 3.352 -1.708 0.756", "H 0.007 0.295 3.093", "H 2.327 0.118 0.914", "H 1.490 1.534 0.678", "H 1.215 0.055 4.053", "H -0.444 2.305 0.225", "H 1.651 0.920 2.197", "H -2.116 2.884 1.674", "H -2.712 2.196 0.426"]}, "run_times": ["search by a learned potential (OrbMol-v2) plus a model of solvation (35 atoms): 1,056 s on 32 vCPUs (Intel Xeon).", "convergence of saddles, with the descents to their ends, by B3LYP-D4 in C-PCM water, in PySCF, 7 runs (35 atoms): 577 to 1,386 s each on 16 vCPUs (AMD EPYC).", "relaxation of the lowest candidates by B3LYP-D4 in C-PCM water, in PySCF, 4 runs (35 atoms): 502 to 831 s each on 16 vCPUs (AMD EPYC, Intel Xeon).", "vibrations by B3LYP-D4 in C-PCM water, in PySCF, 7 runs (35 atoms): 694 to 1,532 s each on 32 vCPUs (AMD EPYC, Intel Xeon).", "def2-TZVPD single points in PySCF, in four functionals in SMD water, and in ωB97M-V also in C-PCM and a vacuum, 11 runs (35 atoms): 709 to 2,490 s each on 8 vCPUs (AMD EPYC, Intel Xeon).", "search by a learned potential (OrbMol-v2) plus a model of solvation, 3 runs (15 to 20 atoms): 47 to 392 s each on 16 vCPUs (AMD EPYC).", "relaxation of the lowest candidates by B3LYP-D4 in C-PCM water, in PySCF (20 atoms): 181 s on 8 vCPUs (AMD EPYC).", "vibrations by B3LYP-D4 in C-PCM water, in PySCF, 2 runs (16 to 20 atoms): 119 to 298 s each on 16 vCPUs (AMD EPYC, Intel Xeon).", "relaxation of the lowest candidates by B3LYP-D4 in C-PCM water, in PySCF, 4 runs (2 to 16 atoms): 12 to 178 s each on 4 vCPUs (AMD EPYC, Intel Xeon).", "vibrations by B3LYP-D4 in C-PCM water, in PySCF, 3 runs (2 to 15 atoms): 7 to 311 s each on 4 vCPUs (AMD EPYC).", "search by a learned potential (OrbMol-v2) plus a model of solvation, 2 runs (2 to 6 atoms): 11 to 18 s each on 4 vCPUs (AMD EPYC).", "def2-TZVPD single points in PySCF, in four functionals in SMD water, and in ωB97M-V also in C-PCM and a vacuum, 5 runs (2 to 20 atoms): 11 to 301 s each on 4 vCPUs (AMD EPYC, Intel Xeon)."]}